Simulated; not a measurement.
{"formula": "PbCuF6", "space_group": "P-1", "property": "refractive index and optical absorption", "method": {"name": "r²SCAN by independent particles, moved to HSE06's gap, without excitons, local fields, phonons or spin–orbit coupling", "program": "dft", "known_error": "We have no test on magnets, and in our tests on 54 other crystals with direct gaps over 1.2 eV, it missed the refractive index measured below the gap by 3% on average."}, "notes": ["Spin–orbit coupling, which is left out, may change the gap and this spectrum.", "The onsets share the error of HSE06's gap. In our tests on 44 magnetic insulators of 3d metals, HSE06 missed the measured gap, mostly an edge of absorption, by 0.7 eV on average, and was usually too wide.", "Coordinates of k are in the reciprocal axes of the conventional cell.", "The remaining notes are on the crystal's structure and ground state.", "r²SCAN can choose the wrong magnetic order, or give one to a crystal that really has none."], "caution": "Some of these results are doubtful; see the notes after them.", "values": {"refractive_index_at_long_wavelengths": 1.72, "electronic_permittivity": 2.98, "refractive_index_at_589_nm": 1.82, "refractive_index_at_589_nm_by_polarisation": {"at 11° from a": 1.68, "at 15° from c": 1.7, "at 48° from b": 2.06}, "birefringence_at_long_wavelengths": 0.236, "birefringence_at_589_nm": 0.376, "abbe_number": 6.2, "onset_of_direct_absorption_at_1_per_μm_eV": 2.84, "onset_above_band_gap_eV": 0.05, "onset_of_direct_absorption_at_10_per_μm_eV": 2.9, "direct_absorption_at_589_nm_per_μm": 0, "efficiency_of_an_ideal_solar_cell_0.5_μm_thick_by_direct_absorption_percent": 6.5}, "structure": {"cell": {"a": 5.091, "b": 5.122, "c": 5.525, "alpha": 63.42, "beta": 89.66, "gamma": 62.35}, "sites": [["Pb", "1a", 0, 0, 0], ["Cu", "1f", 0.5, 0, 0.5], ["F", "2i", 0.1018, 0.5106, 0.2438], ["F", "2i", 0.2616, 0.8552, 0.7353], ["F", "2i", 0.3988, 0.8702, 0.2558]], "relaxed_in": "r²SCAN", "starting_structure": "a calculated one from the Materials Project"}, "ground_state": {"method": "r²SCAN", "program": "dft", "energy_above_hull_meV_per_atom": 0, "magnetic_order": "ferromagnetic"}, "notes_on_the_results": {"notes": ["Every transition is moved up by 2.08 eV, which makes the least direct gap 2.84 eV, as in HSE06. The band gap in HSE06 is 2.79 eV, and without a phonon or the flip of a spin nothing is absorbed between the two.", "The transition across r²SCAN's least direct gap, at a point near k = (0.5, 0.25, 0.5), is weak: its Kane energy 2|p|²/m is 0.22 eV, as a mean over polarisations. No transition at that point up to 3.0 eV higher has a mean Kane energy of 1 eV. But absorption is strong just above that gap, so the transition across the least direct gap doesn't describe the edge.", "Some polarisation reaches 1 per μm at 2.84 eV, and at 3.01 eV all of them do, a spread of 0.18 eV. The first polarisation lies nearly perpendicular to the ac plane and the last at 20° from a, 89° apart.", "Up to 10 eV, the mean ε₂, smoothed by 0.1 eV, has peaks of 2.2 at 3.2 eV, 1.5 at 5.1 eV, 1.8 at 7.4 eV and 1.8 at 9.6 eV.", "Sunlight (AM1.5G) offers 3.2 mA/cm² above the band gap of 2.79 eV, of which a film 500 nm thick on a mirror, with no reflection at its front, absorbs 2.8. With only the radiative loss of a perfect absorber with that gap, a film's efficiency would be 6.5%. That is as uncertain as the absorption near the edge.", "The shift exceeds the gap that it corrects, so the strength of the absorption near the edge is uncertain. Where that absorption is strong, the index is uncertain too, even at long wavelengths. In a magnet one shift for all transitions is crude, and those within an ion's own shell, which colour many such crystals, are missing. With Pb, spin–orbit coupling could lower the edge by anything from almost nothing to about 1.2 eV, and no value from this spectrum is corrected for that. If p, d or f levels of Pb form a band edge, spin–orbit coupling mixes them, which can brighten a weak or forbidden transition, though not one that parity forbids, and can shrink the spread between polarisations.", "The remaining notes are on the crystal's structure and ground state.", "Without a U, the gap in r²SCAN of a compound with moments on an open d shell can be several times too narrow."]}, "run_times": {"this_property": ["HSE06 single point with band energies (8 atoms, 4×4×4 k-mesh, bands at 1 k-point, spin-polarised): 19 s on 16 vCPUs (AMD EPYC).", "r²SCAN single point with independent-particle optics (8 atoms, 384 k-points, 192-point k-mesh for the optics, 63 bands, k·p interpolation between the k-points, spin-polarised): 48 s on 16 vCPUs (Intel Xeon).", "r²SCAN single point with independent-particle optics (8 atoms, 384 k-points, 1 k-point for the optics, 11 empty bands, spin-polarised): 48 s on 16 vCPUs (Intel Xeon).", "Together these used 31 vCPU-minutes."]}}